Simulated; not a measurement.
{"formula": "Lu2O3", "space_group": "P-3m1", "property": "Bader charges", "method": {"name": "r²SCAN, with Bader's analysis of the density", "program": "our DFT code", "known_error": "In our tests on over 100 crystals, our DFT code's and VASP's mean charges of an element differed by 0.01 e in the median, and by about 0.3 e at most, in perchlorates, where our DFT code's match a calculation with all the electrons."}, "notes": ["Sites are numbered by element in the order of the structure's list, and are given only where an element's atoms differ by 0.05 e or more.", "A Bader charge is not an oxidation state: in a salt it's usually smaller, and in an alloy it also counts how the atoms share the space.", "Our own script averages the atoms' charges, and gives any maximum of the density on a bond between two like atoms of a non-metal or metalloid to those atoms.", "The remaining notes are on the crystal's structure and ground state.", "The gap in r²SCAN is typically 20 to 30% too narrow, by our tests."], "caution": "The crystal's structure or ground state is in some doubt; see the notes after the results.", "values": {"mean_charges_e": {"Lu": 2.17, "O": -1.45}, "charges_of_unlike_sites_e": {"O1": -1.5, "O2": -1.42}, "mean_basin_volumes_Å3": {"Lu": 11.9, "O": 13.2}}, "structure": {"cell": {"a": 3.566, "c": 5.756}, "sites": [["Lu", "2d", "1/3", "2/3", 0.2494], ["O", "1a", 0, 0, 0], ["O", "2d", "1/3", "2/3", 0.6461]], "relaxed_in": "r²SCAN", "starting_structure": "a calculated one from the Materials Project"}, "ground_state": {"method": "r²SCAN", "program": "our DFT code", "energy_above_hull_meV_per_atom": 81, "magnetic_order": "none"}, "notes_on_the_results": {"notes": ["The remaining notes are on the crystal's structure and ground state.", "The crystal lies 81 meV per atom above another structure of this formula, a measured one (COD 1537844) in space group Ia-3."]}, "run_times": {"this_property": ["Our DFT code, r²SCAN single point with Bader charges (5 atoms, 756 k-points): 7 s on 4 vCPUs (AMD EPYC)."]}}